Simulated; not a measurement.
{"formula": "FePSe", "space_group": "P2_1/c", "property": "Seebeck coefficient against doping and temperature", "of": {"carriers": "holes"}, "method": {"name": "Boltzmann equation at a constant relaxation time, on r²SCAN's bands with spin–orbit coupling", "program": "The DFT code and BoltzTraP2 26.3.1", "known_error": "In our tests on 18 doped crystals with gaps under 1 eV in r²SCAN, it missed 76 measured coefficients by 24 μV/K in the median, and nine in ten by under 100."}, "notes": ["BoltzTraP2 interpolated the bands from 248 k-points that symmetry leaves distinct, and misses further points near the edges by about 1 meV.", "Each mass is that of one parabolic band with as many holes and the same conductivity or Seebeck coefficient. Those are of the holes alone, and count the undoped crystal's own among them.", "The values without an axis are for grains of all orientations side by side. In so low a symmetry the axes are the conductivity's principal ones, which are found anew at each doping and temperature.", "While one sign of carrier conducts, the coefficient depends on how the relaxation time changes with energy, and not on its length. The second set of values has scattering in proportion to the density of states, which in doped crystals missed measurements by more, nearly always falling short, and sometimes had the wrong sign.", "Doping only moves the Fermi level in the static crystal's bands, which is crude at 10²¹ per cm³. Phonon drag and polarons are left out, and whether the crystal can be so doped or so heated isn't calculated."], "caution": "Some of these results are doubtful; see the notes after them.", "structure": {"cell": {"a": 5.71, "b": 5.684, "c": 5.768, "beta": 112.29}, "sites": [["Fe", "4e", 0.2356, 0.0077, 0.2131], ["P", "4e", 0.3578, 0.1329, 0.6202], ["Se", "4e", 0.1619, 0.6273, 0.3163]], "relaxed_in": "r²SCAN", "starting_structure": "a calculated one from the Materials Project"}, "values": {"net_doping_per_cm3": [1e+18, 1e+19, 1e+20, 1e+21], "seebeck_coefficient_microvolt_per_K": {"300 K": [487, 344, 165, 73], "600 K": [41, 152, 266, 138], "900 K": [-14, 4, 147, 179]}, "seebeck_coefficient_with_scattering_by_density_of_states_microvolt_per_K": {"300 K": [443, 279, 104, -5], "600 K": [87, 158, 176, 31], "900 K": [10, 21, 103, 71]}, "seebeck_coefficient_by_axis_microvolt_per_K": {"best conducting": {"300 K": [500, 342, 161, 48], "600 K": [59, 169, 244, 100], "900 K": [-37, -19, 121, 142]}, "second": {"300 K": [490, 342, 165, 112], "600 K": [-39, 198, 306, 187], "900 K": [62, 81, 220, 222]}, "third": {"300 K": [432, 356, 180, 89], "600 K": [84, 65, 278, 150], "900 K": [-52, -36, 107, 184]}}, "conductivity_over_relaxation_time_1e18_per_ohm_m_s": {"300 K": [0.022, 0.2, 1.8, 12], "600 K": [0.35, 0.39, 1.4, 11], "900 K": [1.6, 1.6, 1.9, 8.6]}, "conductivity_over_relaxation_time_by_axis_1e18_per_ohm_m_s": {"best conducting": {"300 K": [0.04, 0.37, 3.4, 19], "600 K": [0.55, 0.62, 2.4, 15], "900 K": [2.3, 2.3, 2.7, 11]}, "second": {"300 K": [0.015, 0.13, 1.2, 9.4], "600 K": [0.26, 0.28, 1.1, 9.9], "900 K": [1.3, 1.3, 1.6, 9.0]}, "third": {"300 K": [0.011, 0.094, 0.91, 7.9], "600 K": [0.25, 0.26, 0.82, 6.9], "900 K": [1.2, 1.2, 1.3, 5.5]}}, "undoped_seebeck_coefficient_microvolt_per_K": {"300 K": 91, "600 K": 27, "900 K": -16}, "undoped_seebeck_coefficient_with_scattering_by_density_of_states_microvolt_per_K": {"300 K": 224, "600 K": 77, "900 K": 9}, "undoped_seebeck_coefficient_by_axis_microvolt_per_K": {"best conducting": {"300 K": 158, "600 K": 44, "900 K": -39}, "second": {"300 K": -95, "600 K": -50, "900 K": 60}, "third": {"300 K": 128, "600 K": 69, "900 K": -54}}, "undoped_conductivity_over_relaxation_time_1e18_per_ohm_m_s": {"300 K": 0.0083, "600 K": 0.35, "900 K": 1.6}, "undoped_conductivity_over_relaxation_time_by_axis_1e18_per_ohm_m_s": {"best conducting": {"300 K": 0.014, "600 K": 0.55, "900 K": 2.3}, "second": {"300 K": 0.006, "600 K": 0.26, "900 K": 1.3}, "third": {"300 K": 0.0053, "600 K": 0.25, "900 K": 1.2}}, "undoped_carriers_of_each_sign_per_cm3": {"300 K": 2.4e+17, "600 K": 1.3e+19, "900 K": 7.5e+19}, "fermi_level_below_the_valence_band_top_eV": {"300 K": [-0.1, -0.04, 0.04, 0.17], "600 K": [-0.13, -0.11, -0.02, 0.14], "900 K": [-0.14, -0.13, -0.09, 0.09]}, "conductivity_mass_in_electron_masses": {"300 K": [1.4, 1.4, 1.5, 2.3], "600 K": [1.9, 1.9, 2.0, 2.6], "900 K": [2.7, 2.7, 2.8, 3.3]}, "seebeck_mass_in_electron_masses": {"300 K": [1.4, 1.5, 1.5, 2.5], "600 K": [1.9, 1.9, 2.0, 2.7], "900 K": [2.4, 2.5, 2.5, 2.8]}, "highest_power_factor_over_relaxation_time_1e10_W_per_m_K2_s": {"300 K": 6.5, "600 K": 20, "900 K": 27}, "doping_at_that_power_factor_per_cm3": {"300 K": 1e+21, "600 K": 1e+21, "900 K": 1e+21}, "seebeck_coefficient_at_that_power_factor_microvolt_per_K": {"300 K": 73, "600 K": 138, "900 K": 179}, "with_a_coefficient_of_at_least_100_microvolt_per_K": {"highest_power_factor_over_relaxation_time_1e10_W_per_m_K2_s": {"300 K": 5.1}, "doping_at_that_power_factor_per_cm3": {"300 K": 2e+20}, "seebeck_coefficient_at_that_power_factor_microvolt_per_K": {"300 K": 136}}}, "ground_state": {"method": "r²SCAN", "program": "dft", "energy_above_hull_meV_per_atom": 124, "magnetic_order": "none"}, "notes_on_the_results": {"notes": ["The undoped crystal's own electrons and holes change the coefficient by 10 μV/K or more up to 10¹⁸ per cm³ at 300 K, up to 10²⁰ at 600 K and up to 10²⁰ at 900 K, and the second set's often at heavier doping and lower temperature too. Those values, of which some even have their sign reversed, hang on the gap, and on giving electrons and holes the same relaxation time. r²SCAN usually makes a gap too narrow. HSE06 gives these bands a gap of 0.94 eV.", "The bands have a gap of 0.29 eV, against a gap of 0.29 eV without spin–orbit coupling.", "Within 0.3 eV of their top, the valence bands have maxima at the zone-boundary point k = (0.5, 0, 0) (one valley) and at the zone-boundary point k = (0, 0.5, 0.5) (one valley, shared by 2 bands, 0.20 eV lower). Here k is in the reciprocal axes of the conventional cell. Valleys with a barrier of under 15 meV between them count as one.", "The undoped values hang on the gap, and the coefficient above all on the assumption that electrons and holes have the same relaxation time. At 900 K the two sets disagree even in its sign, so the bands alone don't settle it.", "The highest power factor is sought among the dopings of 10¹⁷ to 10²¹ per cm³ that give the coefficient the carriers' own sign, and leave the Fermi level within 0.5 eV of the gap. At 300, 600 and 900 K it is still rising at one of those limits. At 300 K its coefficient is under 100 μV/K in size, so the carriers' own conduction of heat would leave a poor thermoelectric.", "The remaining notes are on the crystal's structure and ground state.", "Another structure of this formula, one from OQMD in space group P2_1/c too but with its atoms arranged differently, lies 121 meV per atom below the crystal.", "In the search of magnetic orders, one start lost its moments as it relaxed, and ended about 121 meV per atom below the ground state that is given, in another structure. So the crystal has a lower form.", "In r²SCAN, a gap as narrow as this crystal's is often half the real one, or less."]}, "run_times": {"this_property": ["r²SCAN+SOC single point with band energies, 2 runs (12 atoms, 5×5×5 k-mesh): 27 s (bands at 77 k-points) and 59 s (bands at 211 k-points) on 16 vCPUs (AMD EPYC).", "BoltzTraP2, band interpolation and Boltzmann transport (12 atoms, 14 bands, 248 irreducible k-points): 7 s on 4 vCPUs (AMD EPYC).", "BoltzTraP2, band interpolation and search for valleys (12 atoms, 14 bands, 248 irreducible k-points): 2 s on 4 vCPUs (AMD EPYC).", "Together these used 24 vCPU-minutes."]}}